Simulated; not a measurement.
{"formula": "UBrClF", "space_group": "R3m", "property": "altermagnetism and spin splitting", "method": {"name": "r²SCAN+rVV10", "program": "dft", "known_error": "Its classing of a given order agreed with a second analysis for all 137 antiferromagnets in our tests, so it is as sure as the calculated order and structure."}, "notes": ["These values belong to the calculated collinear order, which may well not be the real one, and another order would have others.", "The values leave out spin–orbit coupling.", "The remaining notes are on the crystal's structure and ground state.", "A partly filled 5f shell has several states in r²SCAN, and a calculation can end in one that is up to 0.1 eV per atom above the lowest, with another gap and another ranking of the magnetic orders.", "The moments on uranium are the spins alone, without the orbital moment, which opposes the spin and is usually as large or larger. The real moments on uranium, and their order, may be quite different, or they may vanish.", "r²SCAN puts the filled 5f levels of uranium too high and the empty ones too low, so the real gap may be much wider than r²SCAN's, as it was by 1.5 to 2 eV in our tests of three dioxides.", "With spin–orbit coupling a gap in r²SCAN+rVV10 is usually too narrow, so it needn't be nearer the real one than the gap without.", "r²SCAN+rVV10 can choose the wrong magnetic order, or give one to a crystal that really has none."], "values": {"is_altermagnet": false, "largest_spin_moment_within_a_sphere_μB": 2.49}, "structure": {"cell": {"a": 4.16, "c": 19.879}, "sites": [["U", "3a", 0, 0, 0], ["Br", "3a", 0, 0, 0.432], ["Cl", "3a", 0, 0, 0.2464], ["F", "3a", 0, 0, 0.6659]], "relaxed_in": "r²SCAN+rVV10", "starting_structure": "a calculated one from the Alexandria database"}, "ground_state": {"method": "r²SCAN+rVV10", "program": "dft", "energy_above_hull_meV_per_atom": 19, "magnetic_order": "antiferromagnetic"}, "notes_on_the_results": {"notes": ["In the calculated order, spins are opposed in 2/3 of the U–U pairs at 4.16 Å. The real crystal's pattern can be another.", "It isn't an altermagnet, since a translation takes one spin's atoms to the other's, which makes the two spins' bands the same at every k-point. None of the orders that were searched is one."]}}